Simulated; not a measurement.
{"formula": "CaSn(PO4)2", "space_group": "C2/c", "property": "band gap under pressure", "method": {"name": "r²SCAN, from cells of slightly less and more volume with the shape and atoms relaxed, at 0 K", "program": "dft", "known_error": "In our tests of r²SCAN on nine mostly stiff crystals without moments, the gap's dE/d ln V was on average 1.0 eV from the measured one and its dE/dP 7 meV per GPa, though a soft crystal's error per GPa can be many times that."}, "notes": ["The slopes leave out spin–orbit coupling, which can change them.", "The remaining notes are on the crystal's structure and ground state.", "The gap in r²SCAN is typically 20 to 30% too narrow, by our tests."], "values": {"gap_slope_with_pressure_meV_per_GPa": 69.8, "gap_slope_with_log_volume_eV": -4.88, "least_direct_gap_slope_with_log_volume_eV": -4.86, "hydrostatic_bulk_modulus_GPa": 69.8}, "structure": {"cell": {"a": 16.221, "b": 5.248, "c": 7.98, "beta": 117.56}, "sites": [["Ca", "4e", 0, 0.6743, 0.25], ["Sn", "4c", 0.25, 0.25, 0], ["P", "8f", 0.1362, 0.2365, 0.2499], ["O", "8f", 0.0437, 0.275, 0.0801], ["O", "8f", 0.1358, 0.0199, 0.8494], ["O", "8f", 0.1515, 0.4622, 0.3896], ["O", "8f", 0.2223, 0.2283, 0.2181]], "relaxed_in": "r²SCAN", "starting_structure": "a guess, made by putting other elements into another crystal's structure, and relaxing or resizing it with learned potentials"}, "ground_state": {"method": "r²SCAN", "program": "dft", "energy_above_hull_meV_per_atom": 1, "band_gap_eV": 4.48, "band_gap_with_spin_orbit_eV": 4.48, "magnetic_order": "none"}, "notes_on_the_results": {"notes": ["With 2% less and more volume (steps of 0.02 in ln V), and the shape and atoms relaxed, the pressure changes by +1.49 and −1.30 GPa, which is a bulk modulus of 69.8 GPa. Each 1% of volume changes a by 0.60%, b by 0.15% and c by 0.43%, and the angles too.", "The r²SCAN gap changes by +99 meV when squeezed and by −96 meV when stretched, so dE/d ln V is −4.88 eV and dE/dP is 69.8 meV per GPa.", "The least direct gap changes by +98 meV when squeezed and by −97 meV when stretched, so its dE/d ln V is −4.86 eV and its dE/dP is 69.6 meV per GPa."]}, "run_times": {"this_property": ["r²SCAN relaxation in a fixed cell, 9 runs (24 atoms, 135 k-points): from 15 s (2 steps) to 29 s (6 steps) on 16 vCPUs (AMD EPYC), summing to 3.6 min.", "r²SCAN single point with band energies, 3 runs (24 atoms, 36 k-points, bands at 51 k-points): 8 to 14 s each on 16 vCPUs (AMD EPYC), summing to 31 s.", "Together these used 66 vCPU-minutes."]}}